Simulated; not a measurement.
{"formula": "Y3InO", "space_group": "P6_3/mmc", "property": "a calculation that gave no result", "of": {"calculation": "magnetocrystalline anisotropy", "settings": {"functional": "r2SCAN", "self-consistent": false}}, "method": {"name": "magnetocrystalline anisotropy, for the crystal as relaxed in r²SCAN", "program": "dft"}, "notes": ["The remaining notes are on the crystal's structure and ground state.", "r²SCAN can give a metal moments that are too large, or that the real one lacks, and can choose the wrong order."], "structure": {"cell": {"a": 6.789, "c": 5.614}, "sites": [["Y", "6h", 0.8338, 0.6676, 0.25], ["In", "2c", "1/3", "2/3", 0.25], ["O", "2a", 0, 0, 0]], "relaxed_in": "r²SCAN", "starting_structure": "a calculated one from the Alexandria database"}, "ground_state": {"method": "r²SCAN", "program": "dft", "energy_above_hull_meV_per_atom": 26, "magnetic_order": "ferromagnetic", "kind_of_order_is_decided_in_this_method": false}, "notes_on_the_results": {"notes": ["The anisotropy is not settled, since the spins' response to spin–orbit coupling could not be solved.", "The remaining notes are on the crystal's structure and ground state.", "Another structure of this formula, one built by analogy with a form of Pr₃InO, in space group Pm-3m, lies 11 meV per atom below the crystal."]}, "run_times": {"this_calculation": ["r²SCAN single point with force-theorem magnetic anisotropy, stopped by an error (10 atoms, 252 k-points, spin-polarised): 29 s on 16 vCPUs (AMD EPYC)."]}}